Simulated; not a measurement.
{"material": "amorphous Al₆₆Si₂₄Y₁₀ oxide", "family": "amorphous high-κ oxides", "design": {"base": "Al", "second": "Si", "second_percent": 24, "third": "Y", "third_percent": 10, "fourth": null, "fourth_percent": 0, "nitrogen": 0}, "nominal_atomic_percent": {"Al": 25.19, "O": 61.83, "Si": 9.16, "Y": 3.82}, "method": "One cell of this glass, which learned potentials quenched from the melt and DFT then relaxed. One cell's values scatter about the glass's. Springs kept the hot anions from pairing. So fast a quench leaves more disorder than a real glass has, and the composition may really crystallise or unmix. VASP then calculated the cells in r²SCAN+rVV10 at one k-point, without spin. A cell counts as relaxed if no force is over 0.15 eV/Å. A learned potential proposes how the ions follow a strain or a field, and directions in which it slides are pinned. That can leave one cell's modulus a fifth too high. The moduli are Voigt's averages, an upper bound. Neighbours are counted within 1.32 times the cation's usual distance to its three nearest anions, and their means are over the cations. The mean bond length averages each kind of bond's median. The formation energy is from the elements' crystals and molecules, whose runs had their own cutoff and k-meshes, with no correction. The electrons' responses are plain r²SCAN's. The spectrum is of independent electrons on a finer mesh, with the empty bands raised by HSE06's shift. Tauc's line is fitted where α is 30,000 to 200,000 per cm, and no gap is given where it ends well below the cells' lowest transitions. The index is at 633 nm, from ε∞ in a finite field, with that spectrum's dispersion.", "check_against_measurements": {"summary": "Against measurements on dense films and bulk glasses of oxides and oxynitrides, this method's mean error, and its root-mean-square error in a change, were: density 1% low and 5% (45 cases); Young's modulus 18% low and 21% (29 cases); index 1% high and 3% (34 cases); dielectric constant κ 3% low and 37% (76 cases); Tauc gap 13% low and 23% (31 cases, and 1 with no value). Over amorphous materials of all sorts, they were 1% high and 2% for 50 bond lengths, and 1% high and 13% for 53 coordination numbers. No formation energy or thermal conductivity was compared.", "properties": {"density": {"bar": "met", "least_change_taken_as_resolved": "12%"}, "Young's modulus": {"bar": "missed, with an error in a change of 21% (23% among films), against a bar of 11% and 64% for predicting no change", "least_change_taken_as_resolved": "26%"}, "refractive index": {"bar": "missed, with an error in a change of 4.1% among films, against a bar of 3.5% and 19% for predicting no change", "least_change_taken_as_resolved": "7%"}, "dielectric constant κ": {"bar": "missed, with an error in a change of 37% (45% among films), against a bar of 15% and 90% for predicting no change", "least_change_taken_as_resolved": "57%"}, "Tauc gap": {"bar": "missed, with an error in a change of 23%, against a bar of 9% and 39% for predicting no change", "least_change_taken_as_resolved": "26%"}, "mean bond length": {"bar": "missed, with an error in a change of 2.7% among films, against a bar of 2% and 22% for predicting no change", "least_change_taken_as_resolved": "4%"}, "mean coordination number": {"bar": "missed, with an error in a change of 13% (15% among films), against a bar of 10% and 69% for predicting no change", "least_change_taken_as_resolved": "17%"}}}, "atoms_in_the_cell": {"Al": 24, "O": 60, "Si": 9, "Y": 4}, "density_g_per_cm3": 3.156, "youngs_modulus_gpa": 109.521, "mean_coordination": 4.622, "mean_bond_length_angstrom": 1.849, "formation_energy_ev_per_atom": -3.211, "static_dielectric_constant": 8.202, "refractive_index": 1.657, "tauc_gap_ev": 6.037, "bulk_modulus_gpa": 66.205, "shear_modulus_gpa": 44.729, "electronic_dielectric_constant": 2.705, "hse06_gap_between_levels_at_gamma_ev": 5.205, "failures": [], "structure_from_the_learned_potential": {"cubic_cell_side_angstrom": 10.545, "positions_angstrom": {"Al": [[8.056, 9.328, 3.316], [3.47, 6.395, 3.156], [9.058, 0.841, 1.816], [5.81, 0.355, 1.333], [7.937, 8.042, 9.769], [5.076, 8.212, 10.095], [0.471, 6.885, 3.803], [0.907, 5.646, 8.566], [8.959, 4.054, 1.414], [0.197, 1.763, 6.589], [10.465, 10.201, 4.556], [9.25, 2.097, 9.373], [5.688, 4.235, 8.453], [4.154, 1.674, 8.139], [3.901, 6.946, 8.172], [3.429, 4.682, 7.019], [2.405, 7.557, 5.507], [6.685, 2.942, 0.55], [2.442, 6.905, 0.664], [4.059, 2.752, 0.4], [4.49, 9.751, 7.1], [3.228, 9.355, 1.429], [2.89, 0.601, 3.362], [0.769, 8.206, 9.615]], "O": [[6.404, 8.457, 3.563], [5.246, 9.777, 5.575], [8.706, 5.957, 6.341], [4.896, 5.596, 7.791], [3.549, 4.222, 5.29], [1.62, 10.478, 4.236], [0.14, 2.002, 8.355], [7.116, 4.047, 1.9], [9.128, 3.708, 5.124], [2.447, 5.47, 1.767], [1.545, 2.605, 5.892], [0.152, 4.024, 1.273], [5.52, 0.501, 8.02], [1.563, 3.66, 3.459], [9.564, 5.973, 3.931], [5.373, 3.711, 10.137], [2.856, 6.483, 6.832], [9.723, 10.223, 2.9], [3.793, 6.967, 9.956], [2.189, 4.528, 8.242], [3.523, 7.689, 1.934], [1.14, 6.463, 10.112], [7.385, 0.084, 2.105], [9.083, 2.42, 2.697], [4.776, 9.675, 0.504], [2.761, 8.922, 6.655], [8.368, 3.168, 10.498], [6.555, 7.51, 0.158], [2.473, 3.021, 1.004], [9.693, 1.342, 5.13], [3.096, 0.564, 7.311], [6.571, 1.135, 10.372], [4.875, 5.411, 2.884], [2.492, 0.406, 1.649], [1.954, 8.709, 0.338], [8.44, 7.955, 2.279], [9.89, 4.87, 8.449], [3.537, 1.627, 9.732], [4.612, 3.183, 7.51], [8.813, 5.85, 1.104], [0.458, 7.447, 7.992], [3.969, 7.765, 4.484], [0.446, 10.445, 6.537], [9.815, 1.03, 0.231], [0.456, 7.306, 2.11], [2.049, 6.307, 4.217], [7.351, 4.413, 8.138], [4.357, 10.06, 3.077], [8.203, 7.007, 8.411], [7.489, 9.54, 9.019], [1.304, 9.847, 8.838], [5.248, 2.101, 1.622], [3.537, 2.095, 4.007], [8.795, 9.304, 4.963], [7.102, 2.148, 4.419], [7.071, 5.229, 4.332], [4.816, 8.48, 8.301], [0.598, 8.08, 5.125], [8.031, 1.473, 8.28], [9.608, 8.162, 10.495]], "Si": [[1.608, 4.079, 1.886], [8.676, 2.357, 4.328], [6.939, 0.494, 8.881], [9.582, 7.261, 1.376], [8.561, 5.196, 4.894], [5.02, 8.992, 4.205], [2.469, 3.147, 4.709], [1.811, 10.055, 7.315], [8.509, 5.47, 7.944]], "Y": [[1.463, 1.044, 10.358], [6.776, 6.351, 2.298], [5.555, 3.507, 3.76], [9.431, 8.114, 6.619]]}}, "structure_relaxed_by_dft": {"cubic_cell_side_angstrom": 10.525, "positions_angstrom": {"Al": [[8.037, 9.305, 3.303], [3.455, 6.369, 3.165], [9.059, 0.833, 1.816], [5.832, 0.372, 1.292], [7.91, 8.027, 9.743], [5.04, 8.205, 10.104], [0.447, 6.883, 3.787], [0.903, 5.646, 8.561], [8.943, 4.064, 1.386], [0.181, 1.754, 6.574], [10.443, 10.151, 4.558], [9.263, 2.091, 9.347], [5.689, 4.22, 8.402], [4.143, 1.669, 8.117], [3.876, 6.932, 8.186], [3.404, 4.674, 7.025], [2.381, 7.526, 5.508], [6.69, 2.943, 0.536], [2.408, 6.918, 0.695], [4.061, 2.746, 0.383], [4.482, 9.732, 7.092], [3.226, 9.359, 1.485], [2.887, 0.605, 3.404], [0.763, 8.212, 9.594]], "O": [[6.382, 8.428, 3.531], [5.265, 9.722, 5.58], [8.751, 5.984, 6.31], [4.876, 5.593, 7.793], [3.523, 4.247, 5.29], [1.619, 10.466, 4.281], [0.17, 1.978, 8.338], [7.121, 4.047, 1.887], [9.11, 3.695, 5.137], [2.438, 5.466, 1.772], [1.531, 2.602, 5.886], [0.148, 4.024, 1.271], [5.518, 0.508, 7.986], [1.574, 3.624, 3.439], [9.552, 5.915, 3.857], [5.38, 3.689, 10.085], [2.817, 6.472, 6.854], [9.718, 10.19, 2.898], [3.768, 6.957, 9.969], [2.182, 4.51, 8.264], [3.482, 7.685, 1.966], [1.126, 6.48, 10.101], [7.383, 0.074, 2.089], [9.07, 2.412, 2.691], [4.768, 9.668, 0.539], [2.759, 8.91, 6.615], [8.362, 3.164, 10.454], [6.533, 7.525, 0.169], [2.479, 3.025, 0.978], [9.676, 1.326, 5.116], [3.088, 0.56, 7.289], [6.59, 1.122, 10.319], [4.865, 5.395, 2.87], [2.487, 0.433, 1.693], [1.948, 8.749, 0.35], [8.436, 7.934, 2.276], [9.872, 4.857, 8.435], [3.55, 1.59, 9.718], [4.587, 3.179, 7.477], [8.8, 5.85, 1.048], [0.439, 7.439, 7.974], [3.968, 7.703, 4.503], [0.406, 10.405, 6.535], [9.806, 1.023, 0.228], [0.471, 7.301, 2.087], [2.02, 6.295, 4.215], [7.338, 4.389, 8.013], [4.298, 10.001, 3.114], [8.149, 6.973, 8.396], [7.513, 9.513, 8.928], [1.303, 9.818, 8.804], [5.26, 2.093, 1.593], [3.556, 2.091, 4.042], [8.752, 9.279, 4.957], [7.086, 2.14, 4.415], [7.059, 5.229, 4.351], [4.779, 8.477, 8.314], [0.571, 8.08, 5.114], [8.057, 1.469, 8.227], [9.581, 8.171, 10.461]], "Si": [[1.609, 4.068, 1.87], [8.662, 2.348, 4.321], [6.951, 0.495, 8.819], [9.572, 7.253, 1.353], [8.564, 5.192, 4.883], [5.005, 8.941, 4.211], [2.466, 3.147, 4.711], [1.8, 10.033, 7.278], [8.503, 5.458, 7.897]], "Y": [[1.48, 0.985, 10.356], [6.764, 6.337, 2.295], [5.553, 3.511, 3.781], [9.37, 8.187, 6.676]]}}, "run_times": ["melt and quench on the learned potential PET-MAD-S 1.6 (with VASP's single points, to correct its pressure), 6 runs (97 to 102 atoms): 4,506 to 7,490 s each on 4 vCPUs (AMD EPYC).", "r²SCAN+rVV10 relaxation in VASP, 6 runs (97 to 102 atoms): 192 to 434 s each on 16 vCPUs (AMD EPYC, Intel Xeon).", "r²SCAN response to a field in VASP, 4 runs (97 to 102 atoms): 575 to 1,531 s each on 16 vCPUs (AMD EPYC, Intel Xeon).", "r²SCAN+rVV10 force constants in VASP, 4 runs (97 to 102 atoms): 325 to 659 s each on 16 vCPUs (AMD EPYC).", "r²SCAN+rVV10 elastic constants in VASP, 6 runs (97 to 102 atoms): 473 to 1,046 s each on 16 vCPUs (AMD EPYC, Intel Xeon).", "HSE06 levels in VASP, 4 runs (97 to 102 atoms): 126 to 189 s each on 16 vCPUs (AMD EPYC, Intel Xeon).", "r²SCAN optical spectrum in VASP, 4 runs (97 to 102 atoms): 297 to 599 s each on 16 vCPUs (AMD EPYC, Intel Xeon)."]}